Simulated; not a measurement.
{"formula": "K3AuO2", "space_group": "P4_2/mnm", "property": "electric field gradients and quadrupole couplings", "method": {"name": "r²SCAN", "program": "dft", "known_error": "These runs use's own PAW data, which differ from the ground state's."}, "notes": ["The gradients are for atoms at rest. Vzz is the tensor's principal value of largest size. A coupling is the size of eQVzz/h, for the isotope's tabulated quadrupole moment Q (Stone, IAEA, INDC(NDS)-0833, 2021). A site's number counts its element's sites in the structure's order.", "Spin–orbit coupling is left out, which can move the gradients at and beside Au. In our tests it moved some heavy elements' by next to nothing, and Bi's in Bi₂Se₃ by over half.", "The remaining notes are on the crystal's structure and ground state.", "In our tests on compounds of Rh, Ir, Pd, Pt or Au with oxygen or a halogen, the gap in r²SCAN was typically 30 to 50% narrower than HSE06's, which may itself be too wide.", "With spin–orbit coupling a gap in r²SCAN is usually too narrow, so it needn't be nearer the real one than the gap without."], "caution": "The crystal's structure or ground state is in some doubt; see the notes after the results.", "values": {"sites": {"K1": {"Vzz_1e21_V_per_m2": -8.6, "asymmetry": 0.5, "isotope": "39K", "quadrupole_coupling_size_MHz": 12.5, "highest_NQR_line_MHz": 6.52}, "K2": {"Vzz_1e21_V_per_m2": 0.48, "asymmetry": 0.0, "isotope": "39K", "quadrupole_coupling_size_MHz": 0.704, "highest_NQR_line_MHz": 0.352}, "Au": {"Vzz_1e21_V_per_m2": -59.5, "asymmetry": 0.03, "Vzz_axis": "at right angles to c (towards a neighbouring O)", "isotope": "197Au", "quadrupole_coupling_size_MHz": 787, "highest_NQR_line_MHz": 393}, "O": {"Vzz_1e21_V_per_m2": 9.1, "asymmetry": 0.07, "isotope": "17O", "quadrupole_coupling_size_MHz": 5.63, "highest_NQR_line_MHz": 1.69}}}, "structure": {"cell": {"a": 6.26, "c": 6.83}, "sites": [["K", "2a", 0, 0, 0], ["K", "4d", 0, 0.5, 0.25], ["Au", "2b", 0, 0, 0.5], ["O", "4f", 0.2751, 0.2751, 0]], "relaxed_in": "r²SCAN", "starting_structure": "a calculated one from the Open Quantum Materials Database"}, "ground_state": {"method": "r²SCAN", "program": "dft", "energy_above_hull_meV_per_atom": 12, "magnetic_order": "none"}, "notes_on_the_results": {"notes": ["Among the atoms of Au, Vzz lies along 2 different directions.", "By Löwdin's projections in the DFT code, Au's d orbitals hold 9.50 electrons, and dxy + dx²−y² − (dxz + dyz)/2 − dz² is +0.47, with z along the axis of Vzz. These counts move charge from anions to cations, so they compare only between sites with like neighbours, and to about 0.03 electron. A positive imbalance makes Vzz more positive, but uneven p orbitals, which aren't counted, often outweigh it.", "The gradient at Au is less sure than the known error says. Those of linear gold(I) were 11 to 38% too small, and those of square-planar gold(III) up to 1.9 mm/s off, most of all where the measured one is near zero.", "The remaining notes are on the crystal's structure and ground state.", "The crystal lies 12 meV per atom above another structure of this formula, one built by analogy with a form of K₃CuO₂, in space group P4_12_12."]}, "run_times": {"this_property": ["r²SCAN single point with electric field gradients (12 atoms, 150 k-points): 20 s on 4 vCPUs (Intel Xeon).", "r²SCAN single point (12 atoms, 150 k-points): 16 s on 4 vCPUs (Intel Xeon).", "Together these used 2.4 vCPU-minutes."]}}